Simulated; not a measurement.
{"material": "amorphous SiO₂/largely crystalline HfO₂ with an oxide layer of 50% Ra and 50% Yb", "family": "dipole layers between amorphous silica and largely crystalline hafnia", "design": {"dopant": "Yb", "codopant": "Ra", "share": 50}, "added_cations_1e14_per_cm2": {"Ra": 3.63, "Yb": 3.63}, "method": "Learned potentials made this structure. NEP89 quenched the two films, and PET-MAD relaxed them, and then, with every mass set to 25 u, melted the middle of the stack at 5000 K, held it at 3200 K for 4.5 ps, cooled it to 1400 K in 9 ps and then to 100 K, and relaxed it. r²SCAN in VASP at 420 eV (PAW, Γ point, dipole correction) then relaxed it for up to 12 steps, towards 0.12 eV/Å. Atoms tagged 0 stayed where the potentials put them, and those tagged 2 moved as one body. A threshold shift is the vacuum step of a blank, which is the same stack with a layer of HfO₂, less this stack's. The learned potential is poor for open 4f shells, so it melted Lu in place of Yb, and only the DFT relaxation tells the two apart. There Yb is trivalent, with its 4f electrons held in the core, so their levels are left out of the gap. Our DFT code has no PAW file of Eu, Gd or Yb with 4f in the core, so VASP calculated these cells. The undoped ones are our DFT code's.", "check_against_measurements": "This method missed its check: for six elements, differences between mean shifts were 0.32 V off, where 0.25 was allowed and predicting no change gives 0.44. That supports a large change's direction, and not its size. The other quantities are unchecked. No measured shift was compared for Ra. No measured shift was compared for Yb.", "limits": "There is no silicon channel, gate metal or fixed charge, and the layer was put at the interface by hand. The potentials have no explicit long-range electrostatics. PET-MAD's energies favour large dipoles more than r²SCAN's do, so it probably exaggerates differences between layers. The slab's free faces can set its gap. The melt's height is fixed by an assumed volume for each oxide, which the added thickness mostly repeats.", "note": "This is one small glass. Its step scatters from glass to glass by 0.6 to 1.2 V, depending on the layer, so only the mean of many is a prediction. A state's shares are of its weight inside VASP's PAW spheres, and another division would give other shares.", "zero_of_the_shifts": "The blank only adds HfO₂ to HfO₂, which should shift nothing, yet its vacuum step lies 0.26 ± 0.05 V from that of the stack with no layer, for an unknown cause. So the zero of these shifts is unsure by about that much, and those from the blank were mostly more negative than the measured ones.", "threshold_shift_of_all_cells_V": {"mean": -0.791, "standard_error": 0.085, "cells": 128, "mean_from_the_stack_with_no_layer": -0.526}, "r2SCAN": {"vacuum_step_hafnia_less_silica_eV": -0.264, "slab_gap_eV": 3.518, "highest_filled_state_shares": {"O": 0.84, "Si": 0.0, "Hf": 0.08, "Ra": 0.06, "Yb": 0.02}, "lowest_empty_state_shares": {"O": 0.44, "Si": 0.19, "Hf": 0.12, "Ra": 0.06, "Yb": 0.2}, "threshold_shift_V": -1.561, "largest_force_left_eV_per_angstrom": 0.298, "dopants": {"Ra": {"effective_coordination_number": 5.61, "oxygen_bond_angstrom": 2.756, "share_of_its_oxygens_on_Si": 0.24, "share_of_its_oxygens_on_Hf": 0.76}, "Yb": {"effective_coordination_number": 5.17, "oxygen_bond_angstrom": 2.211, "share_of_its_oxygens_on_Si": 0.12, "share_of_its_oxygens_on_Hf": 0.81}}, "Si_O_Si_bridges": 46, "oxygens_on_one_Si": 4, "O_O_bonds": 0}, "structure_from_the_learned_potentials": {"cell_angstrom": [10.5, 10.5, 30.0], "elements": "O Si O O O O O O Si Si O O O Si O O O Si O O Si O O O Si Si O Si Si Si Si O O O O O O Si Si O Si O Si O O O O O Si Si O O O Si O O O Si O O Si O Si O O Si Si O O O O O Hf O O O Hf O O O O O O O O O Hf O Hf O O O O O O O Hf O O O O O Hf O Hf O O O Hf O Hf Hf Hf O O O Hf O Hf Hf O O O Hf Hf O Hf O Hf O O Hf O O O Hf O Hf Hf Hf O Hf O O Ra O O Ra Yb O O O O Yb O Ra O O Ra Yb Yb O", "tags": "110000110001111101010001101100011000100010010101110001001001010101101000212111222211222212122122111221111212222212121111211221222122111112122111111111111111111111", "positions_angstrom": [[0.026, 3.949, 12.397], [0.774, 1.13, 9.468], [7.84, 9.416, 5.896], [8.157, 5.403, 7.686], [1.144, 0.239, 6.143], [3.814, 4.537, 5.884], [6.895, 8.773, 10.495], [6.729, 0.872, 9.956], [5.002, 1.686, 6.419], [2.759, 5.348, 6.846], [5.724, 2.92, 5.673], [5.548, 9.296, 12.632], [4.539, 9.776, 10.254], [4.183, 9.109, 11.677], [8.295, 4.931, 12.735], [6.288, 6.876, 12.339], [7.448, 3.324, 9.194], [9.527, 5.137, 11.737], [1.737, 1.59, 8.265], [3.851, 7.522, 11.659], [8.158, 5.497, 6.058], [0.932, 2.723, 5.945], [3.029, 6.828, 6.265], [9.254, 4.922, 10.148], [9.84, 8.196, 11.938], [9.995, 9.21, 8.949], [9.789, 8.57, 10.387], [1.041, 2.778, 11.88], [6.322, 9.556, 6.462], [4.019, 7.942, 6.88], [8.679, 4.283, 8.736], [5.223, 5.72, 10.264], [10.191, 6.615, 12.02], [1.177, 5.092, 6.745], [6.14, 9.698, 8.08], [0.122, 8.522, 5.9], [6.642, 0.755, 14.172], [4.744, 5.787, 8.742], [5.435, 4.437, 6.127], [9.903, 0.354, 8.998], [4.898, 6.24, 11.756], [5.652, 0.36, 5.802], [0.051, 3.935, 6.523], [4.481, 2.48, 13.56], [9.838, 3.474, 7.918], [5.238, 2.895, 10.508], [8.956, 8.503, 7.936], [1.512, 0.075, 10.513], [1.469, 10.386, 12.117], [6.121, 2.337, 9.345], [4.578, 7.365, 8.317], [5.369, 8.294, 6.049], [9.338, 4.465, 5.569], [6.855, 8.37, 12.071], [8.583, 6.984, 5.658], [2.973, 9.179, 6.79], [0.465, 2.411, 10.412], [1.333, 9.26, 6.747], [5.412, 1.902, 7.964], [2.533, 3.351, 11.899], [9.041, 8.372, 6.314], [6.881, 1.416, 16.984], [1.845, 1.586, 6.645], [8.373, 8.511, 12.618], [5.596, 4.886, 7.69], [3.508, 3.715, 13.164], [6.081, 9.916, 9.65], [3.397, 1.702, 6.236], [0.48, 9.179, 12.613], [3.217, 5.222, 8.429], [0.969, 8.95, 8.304], [6.674, 5.241, 5.429], [6.51, 7.986, 24.145], [3.188, 5.851, 16.472], [10.467, 6.247, 24.518], [2.65, 4.474, 19.696], [7.476, 10.45, 15.766], [9.205, 2.851, 21.004], [2.408, 9.743, 24.566], [5.213, 9.735, 24.515], [2.727, 4.488, 22.742], [0.008, 4.499, 22.555], [9.295, 9.744, 20.873], [10.441, 3.198, 15.769], [2.409, 6.237, 24.56], [7.983, 0.989, 22.754], [6.509, 0.986, 24.142], [7.655, 9.74, 24.571], [0.932, 3.644, 18.965], [0.014, 0.99, 22.558], [9.388, 0.61, 16.086], [10.459, 2.75, 24.509], [2.733, 0.988, 22.75], [8.606, 8.041, 18.423], [5.264, 7.98, 22.557], [7.986, 7.993, 22.761], [2.955, 0.965, 20.177], [3.976, 6.354, 20.864], [1.981, 3.133, 17.36], [5.256, 4.485, 22.549], [2.403, 2.742, 24.56], [9.326, 4.174, 18.721], [6.185, 1.052, 20.298], [2.172, 0.311, 18.489], [3.052, 6.109, 18.389], [0.016, 8.004, 22.566], [2.594, 4.061, 14.434], [7.98, 4.494, 22.749], [3.847, 6.237, 23.032], [7.65, 2.739, 24.56], [9.098, 6.243, 23.045], [1.259, 4.492, 24.138], [4.63, 4.435, 20.387], [5.262, 0.982, 22.554], [3.679, 9.747, 20.939], [5.212, 6.231, 24.51], [3.639, 9.951, 17.261], [7.968, 8.55, 15.637], [4.903, 8.124, 20.396], [8.143, 8.111, 20.245], [5.208, 2.738, 24.507], [7.946, 1.227, 19.499], [4.131, 2.517, 20.885], [1.265, 7.993, 24.148], [1.26, 0.992, 24.143], [6.467, 9.546, 20.451], [3.849, 9.738, 23.037], [7.655, 6.236, 24.569], [9.093, 2.743, 23.035], [6.477, 3.529, 20.068], [10.465, 9.751, 24.529], [3.844, 2.739, 23.031], [7.646, 4.182, 16.034], [6.451, 6.998, 19.844], [3.49, 1.141, 16.02], [1.508, 4.722, 15.997], [3.868, 8.071, 18.535], [6.505, 4.487, 24.137], [9.844, 1.09, 20.269], [9.102, 9.743, 23.049], [2.734, 7.991, 22.753], [8.249, 4.44, 20.326], [1.286, 2.093, 20.373], [8.838, 6.271, 20.895], [6.643, 6.928, 16.989], [4.819, 5.104, 18.51], [0.087, 5.891, 15.232], [10.374, 8.18, 16.51], [1.105, 1.225, 16.6], [1.105, 5.569, 17.974], [4.413, 5.037, 12.707], [3.048, 9.969, 12.536], [5.276, 9.636, 16.047], [4.573, 0.367, 14.352], [1.059, 1.343, 12.748], [6.866, 2.67, 12.383], [4.726, 0.809, 18.95], [10.373, 1.753, 18.38], [5.03, 3.202, 16.589], [9.158, 4.511, 14.705], [8.654, 2.506, 17.231], [2.033, 9.59, 16.203]]}, "structure_after_r2SCAN": {"cell_angstrom": [10.5, 10.5, 30.0], "elements": "O Si O O O O O O Si Si O O O Si O O O Si O O Si O O O Si Si O Si Si Si Si O O O O O O Si Si O Si O Si O O O O O Si Si O O O Si O O O Si O O Si O Si O O Si Si O O O O O Hf O O O Hf O O O O O O O O O Hf O Hf O O O O O O O Hf O O O O O Hf O Hf O O O Hf O Hf Hf Hf O O O Hf O Hf Hf O O O Hf Hf O Hf O Hf O O Hf O O O Hf O Hf Hf Hf O Hf O O Ra O O Ra Yb O O O O Yb O Ra O O Ra Yb Yb O", "tags": "110000110001111101010001101100011000100010010101110001001001010101101000212111222211222212122122111221111212222212121111211221222122111112122111111111111111111111", "positions_angstrom": [[-0.0, 3.979, 12.349], [0.776, 1.139, 9.476], [7.84, 9.416, 5.896], [8.157, 5.403, 7.686], [1.144, 0.239, 6.143], [3.814, 4.537, 5.884], [6.934, 8.846, 10.485], [6.74, 0.931, 9.952], [5.002, 1.686, 6.419], [2.759, 5.348, 6.846], [5.724, 2.92, 5.673], [5.619, 9.414, 12.63], [4.566, 9.884, 10.263], [4.239, 9.243, 11.712], [8.302, 5.052, 12.725], [6.307, 6.971, 12.313], [7.448, 3.324, 9.194], [9.539, 5.182, 11.722], [1.737, 1.59, 8.265], [3.883, 7.661, 11.633], [8.158, 5.497, 6.058], [0.932, 2.723, 5.945], [3.029, 6.828, 6.265], [9.252, 4.95, 10.127], [9.889, 8.224, 11.94], [9.995, 9.21, 8.949], [9.814, 8.585, 10.384], [1.046, 2.841, 11.868], [6.322, 9.556, 6.462], [4.019, 7.942, 6.88], [8.679, 4.283, 8.736], [5.231, 5.796, 10.256], [10.246, 6.645, 11.98], [1.177, 5.092, 6.745], [6.14, 9.698, 8.08], [0.122, 8.522, 5.9], [6.581, 1.053, 14.23], [4.744, 5.787, 8.742], [5.435, 4.437, 6.127], [9.903, 0.354, 8.998], [4.906, 6.369, 11.732], [5.652, 0.36, 5.802], [0.051, 3.935, 6.523], [4.448, 2.74, 13.618], [9.838, 3.474, 7.918], [5.166, 2.973, 10.437], [8.956, 8.503, 7.936], [1.53, 0.092, 10.505], [1.501, 10.445, 12.116], [6.101, 2.37, 9.347], [4.578, 7.365, 8.317], [5.369, 8.294, 6.049], [9.338, 4.465, 5.569], [6.896, 8.461, 12.073], [8.583, 6.984, 5.658], [2.973, 9.179, 6.79], [0.496, 2.439, 10.393], [1.333, 9.26, 6.747], [5.412, 1.902, 7.964], [2.515, 3.463, 11.932], [9.041, 8.372, 6.314], [6.761, 1.949, 17.01], [1.845, 1.586, 6.645], [8.422, 8.549, 12.603], [5.596, 4.886, 7.69], [3.452, 3.932, 13.195], [6.1, 9.975, 9.652], [3.397, 1.702, 6.236], [0.527, 9.224, 12.585], [3.217, 5.222, 8.429], [0.969, 8.95, 8.304], [6.674, 5.241, 5.429], [6.449, 8.786, 24.212], [3.194, 6.317, 16.426], [10.405, 7.047, 24.585], [2.553, 5.254, 19.704], [7.413, 10.925, 15.887], [9.134, 3.614, 21.097], [2.347, 10.543, 24.633], [5.152, 10.535, 24.582], [2.666, 5.288, 22.809], [-0.054, 5.299, 22.622], [9.193, 10.546, 20.961], [10.388, 3.729, 15.847], [2.348, 7.038, 24.626], [7.922, 1.789, 22.821], [6.448, 1.786, 24.209], [7.594, 10.54, 24.638], [0.873, 4.346, 18.964], [-0.048, 1.79, 22.625], [9.288, 1.172, 16.229], [10.398, 3.551, 24.576], [2.671, 1.788, 22.817], [8.466, 8.875, 18.495], [5.202, 8.78, 22.624], [7.924, 8.793, 22.828], [2.922, 1.746, 20.239], [3.928, 7.108, 20.981], [1.932, 3.722, 17.407], [5.195, 5.285, 22.616], [2.342, 3.542, 24.627], [9.295, 4.883, 18.829], [6.136, 1.819, 20.4], [2.166, 1.024, 18.574], [2.988, 6.751, 18.311], [-0.046, 8.804, 22.633], [2.549, 4.403, 14.427], [7.918, 5.294, 22.816], [3.786, 7.037, 23.099], [7.589, 3.54, 24.627], [9.036, 7.043, 23.112], [1.198, 5.292, 24.205], [4.556, 5.22, 20.457], [5.201, 1.782, 22.621], [3.635, 10.531, 21.007], [5.151, 7.031, 24.577], [3.497, 10.531, 17.352], [7.878, 9.044, 15.633], [4.813, 8.86, 20.466], [8.043, 8.907, 20.309], [5.147, 3.538, 24.574], [7.879, 2.043, 19.549], [4.028, 3.338, 20.982], [1.204, 8.793, 24.215], [1.198, 1.792, 24.21], [6.374, 10.33, 20.522], [3.787, 10.539, 23.104], [7.594, 7.036, 24.636], [9.031, 3.543, 23.102], [6.432, 4.361, 20.211], [10.404, 10.551, 24.596], [3.782, 3.539, 23.098], [7.602, 4.72, 16.176], [6.363, 7.776, 19.93], [3.392, 1.597, 16.035], [1.481, 5.226, 15.96], [3.781, 8.704, 18.608], [6.444, 5.287, 24.204], [9.784, 1.871, 20.37], [9.04, 10.543, 23.116], [2.672, 8.791, 22.82], [8.216, 5.222, 20.411], [1.233, 2.842, 20.419], [8.766, 7.069, 20.968], [6.435, 7.531, 17.08], [4.746, 5.804, 18.567], [0.089, 6.354, 15.137], [10.255, 8.588, 16.607], [0.977, 1.792, 16.728], [1.048, 6.186, 17.853], [4.384, 5.201, 12.683], [3.082, 10.086, 12.552], [5.175, 10.092, 16.198], [4.518, 0.714, 14.466], [1.064, 1.401, 12.726], [6.831, 2.842, 12.389], [4.688, 1.675, 19.077], [10.304, 2.429, 18.473], [4.876, 3.752, 16.644], [9.086, 4.992, 14.784], [8.497, 3.045, 17.377], [1.895, 10.07, 16.399]]}, "run_times": ["melt and quench of 2 cells with the learned potential PET-MAD, 64 runs (162 atoms): 2,057 to 6,083 s each on 4 vCPUs (AMD EPYC, Intel Xeon).", "r²SCAN relaxation in VASP, 128 runs (162 atoms): 1,213 to 7,098 s each on 16 vCPUs (AMD EPYC, Intel Xeon).", "HSE06 single point in VASP, 4 runs (162 atoms): 1,849 to 2,240 s each on 16 vCPUs (AMD EPYC, Intel Xeon)."]}